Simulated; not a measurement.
{"series": "Capture at the levels of B_C–v_Si in 4H-SiC", "what_changes": "the charge", "about": "These values are gathered from the members' own records, and the series may have further members that aren't given here. A pair of members is compared in the methods that have both. The methods disagree on it if two put it in opposite orders, each by more than any stated margin, and it's otherwise too close to tell if one is within that margin. Signs are counted likewise. A percentage is null where the mean size is within the margin. Agreement between methods doesn't show that they're right.", "quantities": [{"quantity": "the level above the valence band, in eV", "methods_and_checks": ["DFT, in supercells of 120 to 224 sites, with the screened hybrid HSE06, r²SCAN with 1/ε∞ of exact exchange (DD-r²SCAN), the middle-range hybrid HISS and plain r²SCAN. Each has its own band edges and its own curves, along the line between the two charges' minima. A small v is a vacancy. HSE06's levels passed their lab check, missing 55 measured ones, mostly in Si, Ge and GaN, by 0.13 eV on average (10% of the gap), while HISS's and r²SCAN's failed it. HSE06's differences within a host missed by 0.14 eV, nearly their own mean size, its only three in oxides were about 0.4 eV too shallow, and no gate oxide or silicon nitride was checked."], "members": [{"member": "(+3/+2)", "note": "It lies on the hexagonal site of Si and the quasi-cubic site of C. +2 is never the stable charge. Its own record has further notes. In B_C–v_Si(+3), B has left its site. In B_C–v_Si(+2), B has left its site.", "HSE06": 0.65, "DD-r²SCAN": 0.85, "HISS": 1.1, "r²SCAN": 0.24}, {"member": "(-1/-2)", "note": "It lies on the hexagonal site of Si and the quasi-cubic site of C. Its own record has further notes. The search for starts, in HSE06 or r²SCAN, met a state well under its own lowest B_C–v_Si(-1), at this charge or another, in which the host had rearranged further or another defect had formed. That state wasn't taken as a start. The search for starts, in HSE06 or r²SCAN, met a state well under its own lowest B_C–v_Si(-2), at this charge or another, in which the host had rearranged further or another defect had formed. That state wasn't taken as a start.", "HSE06": 2.36, "DD-r²SCAN": 2.55, "HISS": 2.76, "r²SCAN": 1.98}, {"member": "(-2/-3)", "note": "It lies on the hexagonal site of C and the quasi-cubic site of Si. Its own record has further notes. The search for starts, in HSE06 or r²SCAN, met a state well under its own lowest B_C–v_Si(-2), at this charge or another, in which the host had rearranged further or another defect had formed. That state wasn't taken as a start.", "HSE06": 2.64, "DD-r²SCAN": 2.82, "HISS": 3.0, "r²SCAN": 2.3}], "agreement": {"margin": 0.03, "all methods": {"on_each_member's_sign": {"agree": 3, "disagree": 0}, "on_each_pair's_order": {"agree": 3, "disagree": 0}}, "DD-r²SCAN against HSE06": {"on_each_member's_sign": {"agree": 3, "disagree": 0}, "on_each_pair's_order": {"agree": 3, "disagree": 0}, "mean_difference": 0.19, "mean_absolute_difference_as_percent_of_the_mean_size": 10.1}, "HISS against HSE06": {"on_each_member's_sign": {"agree": 3, "disagree": 0}, "on_each_pair's_order": {"agree": 3, "disagree": 0}, "mean_difference": 0.403, "mean_absolute_difference_as_percent_of_the_mean_size": 21.4, "mean_absolute_difference_in_changes_between_members_as_percent_of_their_mean_size": 4.5}, "r²SCAN against HSE06": {"on_each_member's_sign": {"agree": 3, "disagree": 0}, "on_each_pair's_order": {"agree": 3, "disagree": 0}, "mean_difference": -0.377, "mean_absolute_difference_as_percent_of_the_mean_size": 20.0, "mean_absolute_difference_in_changes_between_members_as_percent_of_their_mean_size": 3.5}}}, {"quantity": "the mean of the two charges' relaxation energies, in eV", "methods_and_checks": ["DFT, in supercells of 120 to 224 sites, with the screened hybrid HSE06, r²SCAN with 1/ε∞ of exact exchange (DD-r²SCAN), the middle-range hybrid HISS and plain r²SCAN. Each has its own band edges and its own curves, along the line between the two charges' minima. A small v is a vacancy. These missed their lab check: 20 in HSE06, mostly in GaN, were too large by 0.17 eV on average (53% of their mean), as an offset and not a factor, though changes within a host were good to 28%."], "members": [{"member": "(+3/+2)", "note": "It lies on the hexagonal site of Si and the quasi-cubic site of C. +2 is never the stable charge. Its own record has further notes. In B_C–v_Si(+3), B has left its site. In B_C–v_Si(+2), B has left its site. In HISS B_C–v_Si(+2) changes its electronic state on the way to the conduction band, probably as its remaining hole hops to the carrier's atom.", "HSE06": 0.35, "DD-r²SCAN": 0.37, "HISS": 0.45, "r²SCAN": 0.3}, {"member": "(-1/-2)", "note": "It lies on the hexagonal site of Si and the quasi-cubic site of C. Its own record has further notes.", "HSE06": 0.34, "DD-r²SCAN": 0.37, "HISS": 0.42, "r²SCAN": 0.31}, {"member": "(-2/-3)", "note": "It lies on the hexagonal site of C and the quasi-cubic site of Si. Its own record has further notes.", "HSE06": 0.32, "DD-r²SCAN": 0.35, "HISS": 0.42, "r²SCAN": 0.28}], "agreement": {"margin": 0.03, "all methods": {"on_each_member's_sign": {"agree": 3, "disagree": 0}, "on_each_pair's_order": {"agree": 0, "disagree": 0, "too_close_to_tell": 3}}, "DD-r²SCAN against HSE06": {"on_each_member's_sign": {"agree": 3, "disagree": 0}, "on_each_pair's_order": {"agree": 0, "disagree": 0, "too_close_to_tell": 3}, "mean_difference": 0.0267, "mean_absolute_difference_as_percent_of_the_mean_size": 7.9, "mean_absolute_difference_in_changes_between_members_as_percent_of_their_mean_size": null}, "HISS against HSE06": {"on_each_member's_sign": {"agree": 3, "disagree": 0}, "on_each_pair's_order": {"agree": 0, "disagree": 0, "too_close_to_tell": 3}, "mean_difference": 0.0933, "mean_absolute_difference_as_percent_of_the_mean_size": 27.7, "mean_absolute_difference_in_changes_between_members_as_percent_of_their_mean_size": null}, "r²SCAN against HSE06": {"on_each_member's_sign": {"agree": 3, "disagree": 0}, "on_each_pair's_order": {"agree": 0, "disagree": 0, "too_close_to_tell": 3}, "mean_difference": -0.04, "mean_absolute_difference_as_percent_of_the_mean_size": 11.9, "mean_absolute_difference_in_changes_between_members_as_percent_of_their_mean_size": null}}}, {"quantity": "the classical barrier to capturing an electron, in eV, where the level is in the gap and the curves give one under 2.5", "methods_and_checks": ["DFT, in supercells of 120 to 224 sites, with the screened hybrid HSE06, r²SCAN with 1/ε∞ of exact exchange (DD-r²SCAN), the middle-range hybrid HISS and plain r²SCAN. Each has its own band edges and its own curves, along the line between the two charges' minima. A small v is a vacancy. These missed their lab check: half of 16 in HSE06 were 0.12 to 2.3 eV where the measured activation energy is under 0.09, so a high one doesn't show that the real capture is slow."], "members": [{"member": "(+3/+2)", "note": "It lies on the hexagonal site of Si and the quasi-cubic site of C. +2 is never the stable charge. Its own record has further notes. In B_C–v_Si(+3), B has left its site. In B_C–v_Si(+2), B has left its site. HSE06's is over 2.5."}, {"member": "(-1/-2)", "note": "It lies on the hexagonal site of Si and the quasi-cubic site of C. Its own record has further notes. HSE06's, HISS's and r²SCAN's rest on an extended curve."}, {"member": "(-2/-3)", "note": "It lies on the hexagonal site of C and the quasi-cubic site of Si. Its own record has further notes.", "HSE06": 0.02, "DD-r²SCAN": 0.07, "HISS": 0.04, "r²SCAN": 0.0}]}]}